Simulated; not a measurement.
{"formula": "HoIrSi3", "space_group": "I4mm", "property": "Seebeck coefficient against doping and temperature", "of": {"carriers": "electrons"}, "method": {"name": "Boltzmann equation at a constant relaxation time, on HSE06's bands without spin–orbit coupling, as our own script fitted them to its levels and r²SCAN's", "program": "Our DFT code and BoltzTraP2 26.3.1", "known_error": "In our tests on five undoped semimetals at 300 K, it had the wrong sign in two, and missed the measured coefficients by 8 to 79 μV/K, while it gave another, Fe₂VAl, a false gap of about 1 eV. In later tests with our DFT code on ScAs and WSi₂, whose bands overlap by over 1 eV, it had the right signs, and missed their small coefficients by up to 7 μV/K. Our only test on a doped crystal whose bands overlap by over 0.1 eV in r²SCAN was Cu₃SbSe₄, which is really a semiconductor, and there it missed measured coefficients by up to 370 μV/K. Those tests were with spin–orbit coupling."}, "notes": ["Each mass is that of one parabolic band with as many electrons and the same conductivity or Seebeck coefficient. Those are of the electrons alone, and count the undoped crystal's own among them.", "The values without an axis are for grains of all orientations side by side.", "While one sign of carrier conducts, the coefficient depends on how the relaxation time changes with energy, and not on its length. The second set of values has scattering in proportion to the density of states, which in doped crystals missed measurements by more, nearly always falling short, and sometimes had the wrong sign. Among undoped semimetals it had the measured sign in CoSi, NbP, NbAs, TaAs and ScAs, but on r²SCAN's bands not in Fe₂VAl.", "Doping only moves the Fermi level in the static crystal's bands, which is crude at 10²¹ per cm³. Phonon drag and polarons are left out, and whether the crystal can be so doped or so heated isn't calculated.", "The remaining notes are on the crystal's structure and ground state.", "Ho is calculated as trivalent, with its 4f electrons held in the core, so their moment and levels are left out. Its PAW file is pslibrary's, regenerated with an added f projector that was set by agreement with VASP.", "The ground state's values with spin–orbit coupling are our DFT code's without it, plus the changes that VASP finds in r²SCAN, since our DFT code can't add it with our PAW files that hold 4f electrons in the core."], "caution": "Some of these results are doubtful; see the notes after them.", "values": {"net_doping_per_cm3": [1e+18, 1e+19, 1e+20, 1e+21], "seebeck_coefficient_microvolt_per_K": {"300 K": [2, 2, 2, 2], "600 K": [3, 3, 3, 3], "900 K": [4, 4, 4, 4]}, "seebeck_coefficient_with_scattering_by_density_of_states_microvolt_per_K": {"300 K": [4, 5, 5, 5], "600 K": [7, 7, 7, 10], "900 K": [9, 9, 10, 14]}, "seebeck_coefficient_by_axis_microvolt_per_K": {"a": {"300 K": [1, 1, 1, 1], "600 K": [2, 2, 2, 1], "900 K": [1, 1, 1, 0]}, "c": {"300 K": [2, 2, 3, 4], "600 K": [5, 5, 5, 7], "900 K": [8, 8, 8, 11]}}, "conductivity_over_relaxation_time_1e18_per_ohm_m_s": {"300 K": [410, 410, 410, 400], "600 K": [410, 410, 410, 400], "900 K": [410, 410, 410, 410]}, "conductivity_over_relaxation_time_by_axis_1e18_per_ohm_m_s": {"a": {"300 K": [410, 410, 410, 410], "600 K": [410, 410, 410, 410], "900 K": [410, 410, 410, 410]}, "c": {"300 K": [420, 420, 420, 400], "600 K": [410, 410, 410, 400], "900 K": [410, 410, 410, 400]}}, "undoped_seebeck_coefficient_microvolt_per_K": {"300 K": 2, "600 K": 3, "900 K": 4}, "undoped_seebeck_coefficient_with_scattering_by_density_of_states_microvolt_per_K": {"300 K": 4, "600 K": 7, "900 K": 9}, "undoped_seebeck_coefficient_by_axis_microvolt_per_K": {"a": {"300 K": 1, "600 K": 2, "900 K": 1}, "c": {"300 K": 2, "600 K": 5, "900 K": 8}}, "undoped_conductivity_over_relaxation_time_1e18_per_ohm_m_s": {"300 K": 410, "600 K": 410, "900 K": 410}, "undoped_conductivity_over_relaxation_time_by_axis_1e18_per_ohm_m_s": {"a": {"300 K": 410, "600 K": 410, "900 K": 410}, "c": {"300 K": 420, "600 K": 410, "900 K": 410}}, "undoped_carriers_of_each_sign_per_cm3": {"300 K": 3.5e+21, "600 K": 3.5e+21, "900 K": 3.5e+21}, "fermi_level_above_the_conduction_band_bottom_eV": {"300 K": [1.33, 1.34, 1.34, 1.42], "600 K": [1.33, 1.33, 1.34, 1.42], "900 K": [1.33, 1.33, 1.34, 1.41]}, "conductivity_mass_in_electron_masses": {"300 K": [0.46, 0.46, 0.46, 0.5], "600 K": [0.46, 0.46, 0.47, 0.5], "900 K": [0.47, 0.47, 0.47, 0.5]}, "seebeck_mass_in_electron_masses": {"300 K": [0.58, 0.58, 0.58, 0.63], "600 K": [0.58, 0.58, 0.58, 0.62], "900 K": [0.59, 0.59, 0.59, 0.62]}, "overlap_of_these_bands_eV": 2.36}, "structure": {"cell": {"a": 4.156, "c": 9.771}, "sites": [["Ho", "2a", 0, 0, 0], ["Ir", "2a", 0, 0, 0.3451], ["Si", "2a", 0, 0, 0.5821], ["Si", "4b", 0, 0.5, 0.232]], "relaxed_in": "r²SCAN", "starting_structure": "a calculated one from the Materials Project"}, "ground_state": {"method": "r²SCAN", "program": "our DFT code", "energy_above_hull_meV_per_atom": 15, "magnetic_order_without_4f_moments": "none"}, "notes_on_the_results": {"notes": ["The bands are r²SCAN's, corrected by a fit to HSE06's own levels at 80 k-points. Near the edges the fit misses a point that is left out of it by about 10 meV, on average.", "The bands have an overlap of 2.36 eV, against an overlap of 2.04 eV in r²SCAN. A narrow gap or an overlap can change much with the method, and these results with it. The 4f electrons of Ho are held in the core. That leaves out their moments, which would scatter the carriers, and their levels, which may lie in the gap and trap them.", "Within 0.3 eV of their bottom, the conduction bands have minima at a point near k = (0.26, 0.01, 0) (4 valleys). Here k is in the reciprocal axes of the conventional cell. Valleys with a barrier of under 15 meV between them count as one.", "These bands leave out spin–orbit coupling, which our DFT code can't give with the PAW files that we made to hold 4f in the core. It would change the coefficient wherever it splits or moves a band's edge. In VASP's r²SCAN, the bands have an overlap of 1.96 eV with it, and an overlap of 1.92 eV without.", "BoltzTraP2 interpolated the bands from 817 k-points that symmetry leaves distinct, and misses further points in and around the overlap by about 6 meV.", "If the real crystal has a gap, even HSE06 may leave it too narrow or closed, since the structure was relaxed without one, which can move the bonds that set it.", "The undoped crystal's own electrons and holes change the coefficient by 10 μV/K or more up to 10²¹ per cm³ at 300 K, up to 10²¹ at 600 K and up to 10²¹ at 900 K, and the second set's often at heavier doping and lower temperature too. Those values, of which some even have their sign reversed, hang on the overlap, and on giving electrons and holes the same relaxation time.", "The undoped values hang on the overlap, and the coefficient above all on the assumption that electrons and holes have the same relaxation time.", "No doping that was calculated gives the coefficient the carriers' own sign, so they have no power factor."]}, "run_times": {"this_property": ["Our DFT code, r²SCAN single point with band energies, 7 runs (5 atoms, 600 k-points): from 9 s (bands at 12 k-points) to 18 s (bands at 265 k-points) on 4 vCPUs (AMD EPYC), summing to 92 s.", "Gaussian-process model of a hybrid's correction to the bands, 4 runs: 1 to 2 s each on 4 vCPUs (AMD EPYC), summing to 7 s.", "Our DFT code, HSE06 single point with band energies, 3 runs (5 atoms, 75 k-points, light settings): from 67 s (bands at 28 k-points) to 77 s (bands at 20 k-points) on 16 vCPUs, summing to 3.5 min.", "BoltzTraP2, band interpolation and Boltzmann transport (5 atoms, 6 bands, 817 irreducible k-points): 44 s on 4 vCPUs (AMD EPYC).", "BoltzTraP2, band interpolation and search for valleys (5 atoms, 6 bands, 817 irreducible k-points): 39 s on 4 vCPUs (AMD EPYC).", "Together these used 69 vCPU-minutes."]}}